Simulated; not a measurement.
{"formula": "MnSbO4", "space_group": "Cmmm", "property": "Bader charges", "method": {"name": "r²SCAN+U (U = 1.7 eV on Mn), with Bader's analysis of the density", "program": "our DFT code", "known_error": "In our tests on over 100 crystals, our DFT code's and VASP's mean charges of an element differed by 0.01 e in the median, and by about 0.3 e at most, in perchlorates, where our DFT code's match a calculation with all the electrons."}, "notes": ["A Bader charge is not an oxidation state: in a salt it's usually smaller, and in an alloy it also counts how the atoms share the space.", "Our own script averages the atoms' charges, and gives any maximum of the density on a bond between two like atoms of a non-metal or metalloid to those atoms.", "The values leave out spin–orbit coupling.", "The remaining notes are on the crystal's structure and ground state.", "In our tests on oxides, the gap in r²SCAN with a U missed measured ones by 0.5 eV on average, and was about as often too wide as too narrow.", "r²SCAN+U can choose the wrong magnetic order, or give one to a crystal that really has none."], "values": {"mean_charges_e": {"Mn": 1.91, "Sb": 3.08, "O": -1.25}, "mean_basin_volumes_Å3": {"Mn": 8.1, "Sb": 8.9, "O": 12.8}}, "structure": {"cell": {"a": 6.445, "b": 7.066, "c": 3.001}, "sites": [["Mn", "2a", 0, 0, 0], ["Sb", "2c", 0.5, 0, 0.5], ["O", "4h", 0.1906, 0, 0.5], ["O", "4i", 0, 0.3164, 0]], "relaxed_in": "r²SCAN+U (U = 1.7 eV on Mn)", "starting_structure": "a calculated one from the Alexandria database"}, "ground_state": {"method": "r²SCAN+U", "program": "our DFT code", "energy_above_hull_meV_per_atom": 0, "magnetic_order": "antiferromagnetic"}, "run_times": {"this_property": ["Our DFT code, r²SCAN+U single point with Bader charges (12 atoms, 288 k-points, spin-polarised): 20 s on 16 vCPUs (AMD EPYC)."]}}